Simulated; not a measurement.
{"formula": "SnSO4", "space_group": "Pnma", "property": "lattice thermal conductivity", "of": {"temperature_K": 300}, "method": {"name": "the phonons' Boltzmann equation with three-phonon, four-phonon and isotope scattering, and wave-like tunnelling between branches, on forces from r²SCAN+rVV10", "program": "The DFT code, phono3py 4.13 and FourPhonon 1.3, with our own scripts for the force constants", "known_error": "In our tests near 300 K, some in PBEsol, crystals that were too anharmonic for this method or had imaginary modes came out at 0.3 to 4 times the measured value."}, "notes": ["Wavevectors q are in the reciprocal axes of the conventional cell.", "The values leave out spin–orbit coupling.", "The remaining notes are on the crystal's structure and ground state.", "The gap in r²SCAN+rVV10 is typically 20 to 30% too narrow, by our tests."], "caution": "Some of these results are doubtful; see the notes after them.", "structure": {"cell": {"a": 8.75, "b": 5.339, "c": 7.093}, "sites": [["Sn", "4c", 0.2153, 0.25, 0.2167], ["S", "4c", 0.0775, 0.25, 0.6767], ["O", "4c", 0.2014, 0.25, 0.5317], ["O", "4c", 0.4244, 0.25, 0.9037], ["O", "8d", 0.1002, 0.0229, 0.7964]], "relaxed_in": "r²SCAN+rVV10", "starting_structure": "a measured one from the Crystallography Open Database"}, "values": {"conductivity_W_per_m_K": null}, "ground_state": {"method": "r²SCAN+rVV10", "program": "dft", "energy_above_hull_meV_per_atom": 54, "magnetic_order": "none"}, "notes_on_the_results": {"notes": ["The conductivity isn't settled, since the calculation gives its phonons a mean width of 8.6% of their frequencies, which is too wide for the method, whose limit is 8%. That width may be the method's error, since the crystal has stiff bonds, with phonons up to 1243 cm⁻¹, and where such bonds swing, as in a molecular ion, this method can overstate four-phonon scattering. Without four-phonon scattering, whose calculated rates are unsure once they are so high, the mean width would be 4.4%. The fitted force constants give no imaginary phonon.", "Much of the heat would pass by tunnelling between modes, which this method overestimates in a crystal of weakly bound layers, chains or molecules. The solution itself came to 0.81 W/(m K), as a mean over directions. That and the figures below may be far off, and count as no values. In our tests, crystals that were too anharmonic mostly came out at 0.4 to 0.9 times their measured conductivities, but CuI at 4 times. The force constants were fitted to the forces in 58 randomly displaced supercells, with Born charges found by perturbation theory with r²SCAN.", "By direction, the solution came to 0.72 W/(m K) along a, 0.97 along b and 0.74 along c. The lowest isn't settled, since much of it is tunnelling between modes, which this method overestimates across weakly bound layers or chains.", "The heat capacity is 2.04 MJ/(m³ K). In displacements as large as classical thermal motion's, the cubic forces are 13% of the harmonic ones. The strongest bonds set that figure, which says little of a loosely held atom. Over all the modes, most of which carry little heat, the phonons' widths are on average 8.6% of their frequencies, and would be 4.4% without four-phonon scattering. Four-phonon collisions make 37% of the scattering of those that carry the heat.", "Half of the heat is carried by phonons below 40 cm⁻¹, and nine tenths below 258, in a spectrum that reaches 1243 and whose widest gap runs from 656 to 972. Half is carried by free paths of over 3.5 nm, in modes that hold 1.6% of the heat capacity. Half is carried by phonons that are faster than 1.6 km/s, and half by those that live longer than 2.0 ps. These medians follow whichever modes still carry the heat, so more scattering can raise them.", "By frequency, in steps of 50 cm⁻¹ from zero, the shares of the heat are 60, 19, 5, 3, 2, 2, 0, 0, 2 and 2%, with 5% above 500. By branch, counted from the lowest at each wavevector, the first 6 carry 14, 23, 17, 8, 3 and 2%, and the other 66 together 33%.", "These are the 8 modes with the largest shares of the heat on this mesh of 315 wavevectors, each with its number of equivalent wavevectors, its frequency, speed and lifetime, and their joint share: branch 3 at q = (0, 1/9, 1/7), ×4, 35 cm⁻¹, 3.3 km/s, 5.8 ps, 3.3%; branch 2 at q = (0, 1/9, 0), ×2, 13 cm⁻¹, 2.0 km/s, 23 ps, 3.0%; branch 2 at q = (1/5, 0, 1/7), ×4, 24 cm⁻¹, 2.2 km/s, 11 ps, 3.0%; branch 2 at q = (0, 0, 1/7), ×2, 14 cm⁻¹, 1.9 km/s, 29 ps, 3.0%; branch 3 at q = (0, 0, 1/7), ×2, 23 cm⁻¹, 3.0 km/s, 9.9 ps, 2.7%; branch 2 at q = (1/5, 1/9, 1/7), ×8, 27 cm⁻¹, 2.1 km/s, 4.9 ps, 2.1%; branch 4 at q = (1/5, 1/9, 0), ×4, 39 cm⁻¹, 3.2 km/s, 3.5 ps, 2.0%; branch 1 at q = (1/5, 1/9, 1/7), ×8, 20 cm⁻¹, 1.9 km/s, 5.3 ps, 1.8%. The modes nearest Γ also stand for the longer waves that the mesh misses, so their shares, and those of the lowest frequencies, depend on the mesh. The four-phonon rates are sampled at random, so the lifetime and share of a mode that is scattered mostly that way can be far off.", "It would be 42% higher without four-phonon scattering, the same with one isotope of each element, and 1% lower by relaxation times, which treat every collision as resisting the flow. Tunnelling between modes gives 43% of it, or 0.35 W/(m K), which is left out of the shares of the heat above. Our own correction for the longest sound waves, which phono3py's mesh samples poorly, gives 7% of the conductivity. In grains of 100 nm, whose walls scatter every phonon, it is 0.77 W/(m K), or 95% as much. Of the heat in those grains, tunnelling aside, half is carried below 42 cm⁻¹ and nine tenths below 274, and the lowest three branches carry 50%. Tunnelling isn't calculated again for the mean values without four-phonon scattering, with one isotope of each element and in grains, but is held at 0.35 W/(m K).", "By the fitted force constants, the lowest optical mode at Γ is 35 cm⁻¹, moving the atoms mostly along c, with 80% of its kinetic energy on Sn and 14% on O; and the lowest mode of the waves that double the cell, at q = (1/2, 0, 0), is 26 cm⁻¹, moving the atoms mostly along c, with 72% of its kinetic energy on Sn and 19% on O. Under 40 cm⁻¹ the fit can be off by tens of cm⁻¹, and can hide a weak instability.", "At 300 K its phonons are strongly damped. Heat then also shifts their frequencies, which is left out, and can change the value by a third or more. The widths and the four-phonon share may be too high, and the conductivity too low, since the crystal has stiff bonds, with phonons up to 1243 cm⁻¹, and where such bonds swing, as in a molecular ion, this method can overstate four-phonon scattering.", "A separate calculation of its harmonic spectrum, by frozen waves, found no imaginary mode at its own wavevectors."]}, "run_times": {"this_property": ["Drawing of randomly displaced supercells: 2 s on 4 vCPUs (Intel Xeon).", "r²SCAN+rVV10 single point, 62 runs: from 9 s (72 atoms, 4 k-points) to 35 s (120 atoms, 6 k-points) on 16 vCPUs (AMD EPYC), summing to 17 min.", "r²SCAN DFPT permittivity and Born charges with their ground state (24 atoms, 36 k-points, further k-points of its own for the field's response): 17 s on 16 vCPUs (AMD EPYC).", "phono3py and FourPhonon, phonon Boltzmann transport with three-phonon scattering and randomly sampled four-phonon processes, after a fit of force constants to given forces (24 atoms, 315 three-phonon q-points): 4.6 min on 16 vCPUs (Intel Xeon).", "Together these used 5.8 vCPU-hours."]}}